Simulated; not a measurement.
{"formula": "ScMg2Ir", "space_group": "Cmcm", "property": "orbital make-up of the electronic states", "method": {"name": "r²SCAN, with Löwdin's projections of the states", "program": "our DFT code", "known_error": "In our tests on 61 crystals, our DFT code and VASP agreed within 0.05 eV on a centre and 1 point on a share nine times in ten, but another choice of orbitals often changes a share by 10 to 60% of itself, and typically moves a centre by 0.1 eV, or by 0.3 for an early metal's d and 0.7 for a metal's p."}, "notes": ["Our DFT code projects the states on free atoms' orbitals, made orthogonal by Löwdin's method, and our own script averages over energy, so counts and shares are approximate.", "A shell's centre is the mean energy of the middle 80% of its filled states, over all its element's atoms, and its marks are the means around their 10% and 90% points. Its count includes its share of the bonds, so a formally empty shell has one too.", "Energies are from the Fermi level, and states are counted down to −12 eV, or −17 for Sc 3d. A shell may have gaps between its marks, so its centre is a mean and needn't be a level. Weight in a distant band can pull a mark far out, and the centre too.", "Densities of states are of both spins, and are converged to about 5%, except beside narrow peaks and in dips. Those at the Fermi level are averaged over about 0.1 eV, so beside a steep edge they take in its tail.", "The d shell of Sc is wide enough to take in part of the neighbours' states, so its weight in the filled states and at the Fermi level can be too high.", "These states are calculated without spin–orbit coupling, which would split Ir 5d."], "caution": "Some of these results are doubtful; see the notes after them.", "values": {"filled_shells": {"Sc 3d": {"electrons_per_atom": 2.0, "centre_eV": -2.08, "lower_mark_eV": -3.8, "upper_mark_eV": -0.3}, "Ir 5d": {"electrons_per_atom": 8.5, "centre_eV": -2.62, "lower_mark_eV": -3.5, "upper_mark_eV": -1.7}}, "states_at_the_fermi_level_per_eV_per_atom": 0.47, "mean_states_per_eV_per_atom_in_ranges_from_the_fermi_level": {"−1.5 to 0 eV": 0.4, "−0.3 to 0 eV": 0.5, "0 to 0.3 eV": 0.51, "0 to 1.5 eV": 0.6}, "shares_at_the_fermi_level_percent": {"Sc 3d": 40, "Ir 5d": 13, "the rest": 47}, "states_at_the_fermi_level_per_eV_per_atom_of_its_element": {"Sc 3d": 0.76, "Ir 5d": 0.25}}, "structure": {"cell": {"a": 4.192, "b": 8.844, "c": 8.446}, "sites": [["Sc", "4c", 0, 0.0427, 0.25], ["Mg", "8f", 0, 0.3418, 0.065], ["Ir", "4c", 0, 0.7319, 0.25]], "relaxed_in": "r²SCAN", "starting_structure": "a calculated one from the Alexandria database"}, "ground_state": {"method": "r²SCAN", "program": "our DFT code", "energy_above_hull_meV_per_atom": 68, "magnetic_order": "none"}, "notes_on_the_results": {"notes": ["Within 1.5 eV of the Fermi level the density of states, per eV and atom and averaged over about 0.1 eV, is highest (0.95) at +1.40 eV. Within 1.5 eV of the Fermi level it is lowest (0.28) at −1.35 eV.", "The rest of the states lies in shells that aren't named, such as most elements' outer s, or in no orbital, as between the atoms. At the Fermi level it is so large that the named shells are a poor description. Most metals' empty p shells aren't projected on, so their neighbours' counts and shares take in part of that weight."]}, "run_times": {"this_property": ["Our DFT code, r²SCAN single point with density of states (8 atoms, 405 k-points, 2,312-point k-mesh for the density of states): 19 s on 16 vCPUs (AMD EPYC)."]}}